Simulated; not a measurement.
{"film": "hydrogenated amorphous silicon carbonitride (SiCN:H) with 21% H", "gas": "He", "method": "Plane-wave PAW DFT in VASP 6.6.1, at Γ, in fixed periodic cells with one neutral molecule or atom of the gas. The learned potential PET-MAD-S 1.6, with D3, proposed the sites and paths, and chose the optimiser's steps. Any structure here was then relaxed on r²SCAN+rVV10's own forces, with a cutoff of 400 eV and VASP's standard PAW datasets for most non-metals. Those settings also gave the vibrations, and leave multiple bonds such as N₂'s about 1% too long. Energies are single points at those structures, with more accurate datasets and a cutoff of 600 eV, in r²SCAN+rVV10, rev-vdW-DF2, PBE0-D3(BJ) and r²SCAN. The last lacks long-range dispersion, and any of them may prefer another site or path than the first's. Spin is assumed to be absent. Energies have no zero-point or thermal term, unless they say so.", "cells": "The film is modelled by 5 periodic cells, with no surface, which were chosen from 12 for a low energy and a wide gap. Each was built from chosen groups, with no dangling bond, by Wooten, Winer and Weaire's bond switching on our own rough springs, at a chosen 2.35 g/cm³, so its chemistry is assumed, and a deposited film has more defects. The learned potential PET-MAD-S 1.6 then relaxed each, with or without a brief anneal, and kept whichever of 60 or more local disturbances lowered it, and r²SCAN+rVV10 relaxed it to zero stress. Relaxing them broke a few bonds in four of the five, so their gaps may be those of defects. This case tried 5 of them, with their atoms relaxed again in VASP.", "check_against_measurements": "This case has no verdict of its own. r²SCAN+rVV10's medians, with zero-point energy, were compared with measurements by marks that were set beforehand. Plain, melt-quenched amorphous SiO₂ passes, against silica glass. For He, Ne, H₂, O₂, Ar and N₂ the barriers to diffusion are off by 0.11 eV (14%) on average, and the permeabilities, at 200 to 1,000 °C, by a factor of 5. With Kr too, the permeabilities' activation energies are off by 0.16 eV (19%). Ar's barriers are too high, and O₂'s and N₂'s too low. SiO₂ of ordinary density that was built by bond switching is too open: its permeabilities are about 30 times too high, and their activation energies just miss their mark of 25%. A looser set of four barriers to diffusion, whose real films may differ from these cells, is off by 44%, and misses its mark of 35%. He's in amorphous ZrSiO₄ is within 1%, and water's is too low by under 10% in SiO₂ and by about a quarter in porous SiCOH, but H₂'s in hydrogenated carbon is six times too high. Against membranes that probably have pores or defects, with no mark, the activation energies of He and H₂ in SiC:H are six to eight times too high, and in the most methylated SiCOH, He's is about 20% too high and CO₂'s a third of the measured one. So a deposited film may pass a gas far more easily than these cells do.", "known_errors": "These are of the barrier to permeation in r²SCAN+rVV10, with percentages of the values' mean size. A case's cells scatter by 0.42 eV (37%) on average, as a standard deviation, so a median of five is itself rough. In cells of 22 films, nearly all of light elements, eight k-points or single points in a second code (our DFT code) each moved it by under 0.01 eV (under 1%) on average. Relaxing at the final settings moved it by 0.02 eV (1%), mostly through one cell that fell by a fifth. In the learned potential, eight copies of the cell with one molecule lowered it by 0.04 eV (3%) on average, and by up to 0.12 eV, in the 20 that converged. A harder search from another seed gave the same value, to 0.03 eV, in 24 of 28 cells, a lower one in two, a higher one in one, and no path in one. ", "film_alone": {"atoms_in_a_cell": {"Si": 46, "N": 32, "C": 26, "H": 28}, "density_g_per_cm3": 2.45, "median_gap_at_Γ_eV": {"r²SCAN+rVV10": 1.91, "rev-vdW-DF2": 1.65, "PBE0-D3(BJ)": 3.42, "r²SCAN": 1.92}}, "definitions": "A cell's path is the lowest that was found on which the gas can go on without end, in any one direction, through the periodic film. A window is a narrow place between two voids, and a top is a maximum of the energy along a path. The barrier to permeation is the highest top's energy minus the free gas's, and is negative where the whole path lies below that. The barrier to diffusion is that top's energy minus the cell's lowest site's, for a gas that has come to equilibrium among the sites. The gas has to stay whole, with no new covalent bond, though it may bind to a metal's ion, and H₂O, NH₃, HF and H₂ to any cation. Nothing here includes pinholes, cracks, grain boundaries, pores wider than a cell or transport after a reaction, any of which can carry far more in a real film. The potential searched the windows, dropping any hop in which the gas reacts, and it alone shows that a path joins up. DFT converged those of its tops that could be the highest, and their rivals, and then relaxed to both sides of the highest. A ring is a loop of the film's bonds at that top. The gas is followed in straight lines from the top to the minima on both sides, and may cross the smallest ring well before or after the top, which counts only if that ring is still whole. A larger ring is also named if one was found around the gas at the top. A top's lowest vibration is taken for the one along the path, and is left out. The gas's vibrations are harmonic, with the film held. One whose force constant is negative or under 0.05 eV/Å² is listed as soft, and is raised to that wherever it's used. The film's strain energy is that of its atoms as they stand, with the gas taken away, minus the relaxed film's. Two of the film's atoms count as bonded up to 0.33 Å beyond their covalent radii's sum, but not a metal to a metal, Si or Ge, nor two cations that only share an edge. A bond is listed as broken or made only if their distance also changes by more than 0.5 Å.", "cells_with_a_value": 5, "median_barrier_to_permeation_eV": {"r²SCAN+rVV10": 0.63, "rev-vdW-DF2": 0.69, "PBE0-D3(BJ)": 0.56, "r²SCAN": 0.67}, "methods_with_dispersion_agree_on_that": {"on_the_sign": true, "spread_eV": 0.13, "as_a_percent_of_r²SCAN+rVV10's": 21}, "median_barrier_to_diffusion_eV": {"r²SCAN+rVV10": 0.65, "rev-vdW-DF2": 0.7, "PBE0-D3(BJ)": 0.58, "r²SCAN": 0.64}, "r²SCAN+rVV10's_medians_with_the_gas's_zero-point_energy_eV": {"permeation": 0.69, "diffusion": 0.68}, "rough_permeability": {"about": "By transition-state theory at each cell's highest top alone: (kT/h) × (q_top/q_gas) × exp(−E/kT) × L²/(3V) ÷ RT. E is the barrier to permeation with no zero-point energy, L the path's repeat and V the cell's volume. q_top is the partition function of the gas's vibrations there, less the lowest, and q_gas the free ideal gas's in a unit volume, both from the bottoms of their wells. Every method takes r²SCAN+rVV10's vibrations. For a dilute gas, the flux through a film is this times the difference in pressure, divided by the thickness. It leaves out other paths and tops, tunnelling, the film's own motion and any change in the film on heating. It's therefore uncertain by a power of ten at best, and by many where the barrier is high, the film is cold or the cells differ.", "median_log10_of_mol_per_m_s_Pa": {"25 °C": {"r²SCAN+rVV10": -24.6, "rev-vdW-DF2": -25.5, "PBE0-D3(BJ)": -23.4, "r²SCAN": -25.3}, "200 °C": {"r²SCAN+rVV10": -20.4, "rev-vdW-DF2": -21.0, "PBE0-D3(BJ)": -19.6, "r²SCAN": -20.9}, "400 °C": {"r²SCAN+rVV10": -18.3, "rev-vdW-DF2": -18.7, "PBE0-D3(BJ)": -17.8, "r²SCAN": -18.6}}, "r²SCAN+rVV10's_in_each_cell": {"25 °C": [-24.6, -33.5, -21.8, -35.8, -16.7], "200 °C": [-20.4, -26.0, -18.6, -27.6, -15.4], "400 °C": [-18.3, -22.3, -17.0, -23.4, -14.6]}}, "by_cell": {"cell 1": {"search": "The potential tried 72 windows and relaxed 12 hops among 19 sites, in 7,769 force calls. The path repeats after 11.3 Å. DFT was run at 1 of its 4 tops, and at 0 of rival paths.", "highest_top": {"energy_above_the_free_gas_eV": {"r²SCAN+rVV10": 0.63, "rev-vdW-DF2": 0.69, "PBE0-D3(BJ)": 0.56, "r²SCAN": 0.67}, "r²SCAN+rVV10": {"it_is": "a converged saddle", "zero-point_energy_above_the_free_gas's_eV": 0.06, "gas's_wavenumbers_per_cm": [440, 510], "nearest_contacts_Å": "He···H 1.72, He···H 1.80, He···H 2.01, He···H 2.26, He···C 2.38, He···H 2.56", "gas's_Bader_charge": -0.03, "from_its_centre_to_the_untouched_film's_nearest_atom_Å": 1.49, "film's_largest_move_Å": "H 0.52", "film's_strain_energy_eV": 0.15, "film's_bonds_changed": "none", "film's_atoms_within_4_Å_of_that_centre": "H -1.12 0.40 -1.24; H -0.35 0.59 1.66; H 1.98 -0.22 0.24; H -1.23 -1.39 -1.29; C 2.00 -1.29 -0.01; H -2.20 0.68 1.12; C -0.46 -2.14 -1.49; C -1.20 1.00 -2.14; Si 1.27 -1.60 -1.79; H -1.33 -1.94 1.60; H -1.18 2.04 -1.77; H 1.82 1.98 -1.47; Si 1.25 -2.51 1.27; Si -0.23 1.51 2.77; C -0.67 -2.81 1.49; Si 0.41 1.02 -3.15; N 1.49 -0.36 -2.98; H 3.07 -1.56 0.00; Si -0.54 -3.45 -0.19; H 2.87 1.51 1.37; N -3.06 1.14 1.42; C 1.57 2.33 -2.48; N -0.37 3.18 2.32; N 1.33 1.25 3.52"}}, "barrier_to_diffusion_eV": {"r²SCAN+rVV10": 0.65, "rev-vdW-DF2": 0.7, "PBE0-D3(BJ)": 0.58, "r²SCAN": 0.64}, "the_step_across_that_top_in_r²SCAN+rVV10": {"gas's_move_Å": 5.3, "film's_largest_move_Å": 0.1, "smallest_ring_found_that_the_gas_passes_through": "Si₉C₄N₅", "top_above_the_minima_on_its_two_sides,_at_the_relaxations'_settings_eV": [0.5, 0.66]}}, "cell 2": {"search": "The potential tried 71 windows and relaxed 13 hops among 23 sites, in 8,350 force calls. The path repeats after 11.2 Å. DFT was run at 3 of its 6 tops, and at 0 of rival paths.", "highest_top": {"energy_above_the_free_gas_eV": {"r²SCAN+rVV10": 1.15, "rev-vdW-DF2": 1.28, "PBE0-D3(BJ)": 1.06, "r²SCAN": 1.18}, "r²SCAN+rVV10": {"it_is": "a converged saddle", "zero-point_energy_above_the_free_gas's_eV": 0.06, "gas's_wavenumbers_per_cm": [380, 640], "nearest_contacts_Å": "He···H 1.74, He···H 1.87, He···Si 2.07, He···H 2.21, He···C 2.45, He···N 2.64", "gas's_Bader_charge": -0.05, "from_its_centre_to_the_untouched_film's_nearest_atom_Å": 1.21, "film's_largest_move_Å": "H 0.75", "film's_strain_energy_eV": 0.35, "film's_bonds_changed": {"broken": {"Si–N": 1}}, "film's_atoms_within_4_Å_of_that_centre": "H 0.04 1.04 -1.40; H -1.08 1.33 0.76; Si 0.11 -1.49 1.43; H -2.03 0.65 -0.57; C -1.96 1.46 0.15; N -1.24 -2.28 0.48; C 2.24 -1.14 0.84; Si 0.11 0.45 -2.73; H 1.28 0.52 2.40; C -1.00 -0.70 2.60; H 0.70 2.17 2.09; Si 3.03 -0.61 -0.78; N 0.23 -1.29 -3.00; N 1.14 -3.30 -0.66; H 2.39 2.11 1.57; H -0.68 1.82 3.04; N 1.86 0.54 -3.06; Si 1.94 -3.03 0.87; Si -0.57 -3.62 -0.51; Si -2.11 -2.24 2.09; N 1.95 0.43 3.16; H -3.12 -0.28 -2.06; C 0.76 -2.98 2.22; N -0.59 3.72 0.73; N -1.34 1.27 -3.41; Si -2.04 3.31 -0.17; C 0.23 2.44 3.04; H 2.39 2.94 -1.17"}}, "barrier_to_diffusion_eV": {"r²SCAN+rVV10": 1.16, "rev-vdW-DF2": 1.29, "PBE0-D3(BJ)": 1.09, "r²SCAN": 1.14}, "the_step_across_that_top_in_r²SCAN+rVV10": {"gas's_move_Å": 7.5, "film's_largest_move_Å": 0.1, "smallest_ring_found_that_the_gas_passes_through": "Si₇C₄N₃", "larger_ring_found_around_the_gas_at_the_top": "Si₉C₅N₄", "top_above_the_minima_on_its_two_sides,_at_the_relaxations'_settings_eV": [1.17, 1.07]}}, "cell 3": {"search": "The potential tried 71 windows and relaxed 9 hops among 21 sites, in 5,444 force calls. The path repeats after 10.7 Å. DFT was run at 1 of its 5 tops, and at 0 of rival paths.", "highest_top": {"energy_above_the_free_gas_eV": {"r²SCAN+rVV10": 0.48, "rev-vdW-DF2": 0.54, "PBE0-D3(BJ)": 0.42, "r²SCAN": 0.52}, "r²SCAN+rVV10": {"it_is": "a converged saddle", "zero-point_energy_above_the_free_gas's_eV": 0.05, "gas's_wavenumbers_per_cm": [240, 530], "nearest_contacts_Å": "He···H 1.86, He···H 1.86, He···H 2.10, He···N 2.50, He···H 2.56, He···C 2.58", "gas's_Bader_charge": -0.03, "from_its_centre_to_the_untouched_film's_nearest_atom_Å": 1.65, "film's_largest_move_Å": "H 0.22", "film's_strain_energy_eV": 0.09, "film's_bonds_changed": "none", "film's_atoms_within_4_Å_of_that_centre": "H 0.30 1.18 -1.40; H 0.79 -1.18 1.21; H -1.73 -0.40 -1.12; N -1.69 1.82 0.26; H 0.71 -2.21 -1.08; C 0.59 0.81 -2.38; H -1.77 1.78 -0.75; H 1.41 0.09 -2.25; N -1.69 -0.94 -1.98; Si 0.32 -2.56 1.28; Si -0.36 2.78 0.93; C 0.09 -3.05 -0.74; H 2.99 -1.15 0.37; Si -0.85 -0.07 -3.23; H 0.95 1.64 2.82; C -0.01 2.16 2.67; H 1.36 3.00 -1.03; N -1.29 -2.58 1.98; Si -1.60 -2.66 -1.70; Si -1.28 0.91 3.31; C 0.71 3.67 -0.46; N 3.12 -2.11 0.67; Si -3.26 1.88 1.07"}}, "barrier_to_diffusion_eV": {"r²SCAN+rVV10": 0.53, "rev-vdW-DF2": 0.6, "PBE0-D3(BJ)": 0.47, "r²SCAN": 0.52}, "the_step_across_that_top_in_r²SCAN+rVV10": {"gas's_move_Å": 6.2, "film's_largest_move_Å": 0.1, "smallest_ring_found_that_the_gas_passes_through": "Si₈C₄N₄", "top_above_the_minima_on_its_two_sides,_at_the_relaxations'_settings_eV": [0.22, 0.53]}}, "cell 4": {"search": "The potential tried 71 windows and relaxed 10 hops among 26 sites, in 7,412 force calls. The path repeats after 11.1 Å. DFT was run at 2 of its 3 tops, and at 0 of rival paths.", "highest_top": {"energy_above_the_free_gas_eV": {"r²SCAN+rVV10": 1.27, "rev-vdW-DF2": 1.31, "PBE0-D3(BJ)": 1.2, "r²SCAN": 1.32}, "r²SCAN+rVV10": {"it_is": "a converged saddle", "zero-point_energy_above_the_free_gas's_eV": 0.08, "gas's_wavenumbers_per_cm": [520, 740], "nearest_contacts_Å": "He···H 1.80, He···H 1.81, He···N 2.13, He···N 2.28, He···H 2.30, He···C 2.31", "gas's_Bader_charge": -0.05, "from_its_centre_to_the_untouched_film's_nearest_atom_Å": 1.35, "film's_largest_move_Å": "H 0.48", "film's_strain_energy_eV": 0.29, "film's_bonds_changed": "none", "film's_atoms_within_4_Å_of_that_centre": "H 0.69 -0.90 1.39; H 1.50 -1.01 0.09; N -1.99 0.20 -0.74; N 2.16 -0.53 -0.52; H 0.67 2.20 -0.09; C 0.46 1.96 -1.13; Si 1.55 0.53 -1.74; Si -0.11 -0.24 2.43; Si -1.36 1.65 -1.41; C -1.86 -0.50 2.09; H -0.43 2.13 1.92; H -0.14 -2.75 -1.08; N 0.44 -0.14 -2.95; Si -2.86 0.38 0.83; Si -2.20 -1.40 -1.52; C 0.09 1.55 2.69; H -1.00 -2.88 1.06; H 0.69 2.85 -1.71; C -0.76 -2.66 -1.98; Si -2.26 -2.15 1.41; H 1.98 -2.77 0.78; Si 3.50 0.05 0.44; Si 1.94 1.72 2.66; Si 0.33 -1.83 -3.31; N -1.64 1.58 -3.09; C 3.11 0.17 2.24; N -2.38 2.99 -0.98; C -3.34 -2.15 -0.24; N 2.15 2.99 1.51"}}, "barrier_to_diffusion_eV": {"r²SCAN+rVV10": 1.31, "rev-vdW-DF2": 1.37, "PBE0-D3(BJ)": 1.25, "r²SCAN": 1.31}, "the_step_across_that_top_in_r²SCAN+rVV10": {"gas's_move_Å": 6.7, "film's_largest_move_Å": 0.5, "smallest_ring_found_that_the_gas_passes_through": "Si₆C₄N₂", "top_above_the_minima_on_its_two_sides,_at_the_relaxations'_settings_eV": [0.23, 1.32]}}, "cell 5": {"search": "The potential tried 73 windows and relaxed 23 hops among 30 sites, in 7,057 force calls. The path repeats after 11.3 Å. DFT was run at 1 of its 7 tops, and at 2 of rival paths.", "highest_top": {"energy_above_the_free_gas_eV": {"r²SCAN+rVV10": 0.2, "rev-vdW-DF2": 0.22, "PBE0-D3(BJ)": 0.17, "r²SCAN": 0.24}, "r²SCAN+rVV10": {"it_is": "a converged saddle", "zero-point_energy_above_the_free_gas's_eV": 0.04, "gas's_wavenumbers_per_cm": [190, 420], "nearest_contacts_Å": "He···H 1.93, He···H 2.06, He···H 2.27, He···N 2.48, He···C 2.75, He···C 2.79", "gas's_Bader_charge": -0.02, "from_its_centre_to_the_untouched_film's_nearest_atom_Å": 1.73, "film's_largest_move_Å": "H 0.23", "film's_strain_energy_eV": 0.04, "film's_bonds_changed": "none", "film's_atoms_within_4_Å_of_that_centre": "H 0.67 0.02 1.81; H -0.88 0.81 -1.67; H -1.03 -1.53 1.33; N -0.11 1.31 -2.10; C -0.95 -2.47 0.77; C 1.26 -0.69 2.39; N -2.20 -0.84 -1.66; N 2.06 -2.43 0.00; Si -1.91 -2.44 -0.86; H -2.96 1.44 -0.62; Si 2.63 -1.58 1.45; Si 0.69 -3.31 0.57; H 2.44 2.38 0.73; Si 0.03 2.99 -1.96; H 1.83 -0.06 3.11; Si 0.58 0.70 -3.55; Si -3.44 0.33 -1.48; H 1.99 0.69 -3.14; Si -1.60 -1.38 -3.26; H 3.74 -0.66 0.95; N -0.05 -0.84 -3.91"}}, "barrier_to_diffusion_eV": {"r²SCAN+rVV10": 0.22, "rev-vdW-DF2": 0.26, "PBE0-D3(BJ)": 0.2, "r²SCAN": 0.23}, "the_step_across_that_top_in_r²SCAN+rVV10": {"gas's_move_Å": 4.9, "film's_largest_move_Å": 0.0, "smallest_ring_found_that_the_gas_passes_through": "Si₁₀C₆N₄", "top_above_the_minima_on_its_two_sides,_at_the_relaxations'_settings_eV": [0.2, 0.21]}}}, "run_times": ["r²SCAN+rVV10 relaxation and vibrations of the free gas, in VASP (1 atoms): 45 s on 16 vCPUs (AMD EPYC).", "single points in r²SCAN+rVV10, then rev-vdW-DF2, then r²SCAN, then PBE0-D3(BJ), in VASP, 16 runs (1 to 133 atoms): 185 to 1,603 s each on 16 vCPUs (AMD EPYC, Intel Xeon).", "r²SCAN+rVV10 relaxation of the film alone, in VASP, 8 runs (132 atoms): 204 to 448 s each on 16 vCPUs (AMD EPYC, Intel Xeon).", "the search for sites and paths with the learned potential PET-MAD-S 1.6, 5 runs (133 atoms): 1,229 to 1,680 s each on 16 vCPUs (AMD EPYC).", "r²SCAN+rVV10 relaxation of the gas at a site, in VASP, 19 runs (133 atoms): 144 to 570 s each on 16 vCPUs (AMD EPYC, Intel Xeon).", "r²SCAN+rVV10 search for the saddle at a top, in VASP, 10 runs (133 atoms): 300 to 687 s each on 16 vCPUs (AMD EPYC, Intel Xeon).", "r²SCAN+rVV10 relaxations from both sides of the highest top, in VASP, 5 runs (133 atoms): 837 to 2,690 s each on 16 vCPUs (AMD EPYC, Intel Xeon).", "single points in r²SCAN+rVV10, in VASP, 10 runs (132 atoms): 191 to 388 s each on 16 vCPUs (AMD EPYC, Intel Xeon).", "r²SCAN+rVV10 vibrations of the gas in the held film, in VASP, 10 runs (133 atoms): 285 to 425 s each on 16 vCPUs (AMD EPYC, Intel Xeon)."]}